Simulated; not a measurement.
{"formula": "CsAuCl2", "space_group": "P6_3/mmc", "property": "Bader charges", "method": {"name": "r²SCAN+rVV10, with Bader's analysis of the density", "program": "our DFT code", "known_error": "In our tests on over 100 crystals, our DFT code's and VASP's mean charges of an element differed by 0.01 e in the median, and by about 0.3 e at most, in perchlorates, where our DFT code's match a calculation with all the electrons."}, "notes": ["A Bader charge is not an oxidation state: in a salt it's usually smaller, and in an alloy it also counts how the atoms share the space.", "Our own script averages the atoms' charges, and gives any maximum of the density on a bond between two like atoms of a non-metal or metalloid to those atoms.", "The values leave out spin–orbit coupling.", "The remaining notes are on the crystal's structure and ground state.", "In our tests on compounds of Rh, Ir, Pd, Pt or Au with oxygen or a halogen, the gap in r²SCAN+rVV10 was typically 30 to 50% narrower than HSE06's, which may itself be too wide.", "With spin–orbit coupling a gap in r²SCAN+rVV10 is usually too narrow, so it needn't be nearer the real one than the gap without."], "values": {"mean_charges_e": {"Cs": 0.89, "Au": 0.26, "Cl": -0.57}, "mean_basin_volumes_Å3": {"Cs": 38.8, "Au": 36.5, "Cl": 33.7}}, "structure": {"cell": {"a": 5.605, "c": 13.879}, "sites": [["Cs", "2a", 0, 0, 0], ["Au", "2c", "1/3", "2/3", 0.25], ["Cl", "4f", "1/3", "2/3", 0.0868]], "relaxed_in": "r²SCAN+rVV10", "starting_structure": "a calculated one, made by putting other elements into a structure from the Materials Project or the Crystallography Open Database and relaxing it with the learned potential PET-OMat"}, "ground_state": {"method": "r²SCAN+rVV10", "program": "our DFT code", "energy_above_hull_meV_per_atom": 167, "magnetic_order": "none"}, "notes_on_the_results": {"notes": ["The basins leave out 24% of the cell, where the density is under 0.001 electrons per bohr³."]}, "run_times": {"this_property": ["Our DFT code, r²SCAN+rVV10 single point with Bader charges (8 atoms, 147 k-points): 21 s on 4 vCPUs (Intel Xeon)."]}}